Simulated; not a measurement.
{"formula": "LaPd4Si2", "space_group": "P4_2/mnm", "property": "relaxed structure and formation energy", "method": {"name": "r²SCAN", "program": "dft", "known_error": "On alloys and other crystals with few anions or none in our tests, it missed measured formation enthalpies by 0.05 eV per atom and volumes by 1.5% on average. Its competing phases and elements may have used any of our builds. Put on one zero, their energies agreed within 0.13 meV per atom in nine of ten, but about one magnetic run in fifty ended in another state."}, "notes": ["A learned potential took the relaxation's first steps, and DFT finished it. No distortion of lower symmetry was looked for, except any that an order of spins or orbitals brings, so the crystal may be unstable against one.", "The hull is built from a list of measured and predicted phases of these elements, in the same method. Most of those were relaxed by a learned potential and then loosely by DFT, which in a few left the potential's cell as it was.", "In our tests the cohesive energies of 22 transition metals missed by 0.4 eV per atom on average, and a compound carries its elements' errors in proportion.", "The states at the Fermi level are averaged over about 0.1 eV.", "The formation energy is relative to double hcp La, fcc Pd (ferromagnetic in r²SCAN, unlike the real metal; the moments lower that metal by about 10 meV per Pd atom) and diamond Si.", "Our list of phases has no other structure of this formula, so none was compared."], "structure": {"cell": {"a": 7.94, "c": 3.781}, "sites": [["La", "2a", 0, 0, 0], ["Pd", "8i", 0.1706, 0.5822, 0], ["Si", "4f", 0.2751, 0.2751, 0]], "relaxed_in": "r²SCAN", "before_relaxation": {"source": "a calculated one from the Alexandria database", "space_group": "P4_2/mnm", "cell": {"a": 7.986, "c": 3.8}, "sites": [["La", "2a", 0, 0, 0], ["Pd", "8i", 0.1721, 0.5813, 0], ["Si", "4f", 0.2756, 0.2756, 0]]}}, "values": {"formation_energy_eV_per_atom": -0.823, "energy_above_hull_meV_per_atom": 49, "cohesive_energy_eV_per_atom": 5.06, "band_gap_eV": 0.0, "states_at_fermi_level_per_eV_per_atom": 0.5, "unenhanced_sommerfeld_coefficient_mJ_per_K2_per_mol_of_atoms": 1.18, "density_g_per_cm3": 8.65, "volume_Å3_per_atom": 17.02, "magnetic_order": "none", "dimensions_of_bonding": 3, "is_polar": false, "nearest_neighbours_Å": {"Pd–Si": 2.47, "La–Si": 3.09}, "neighbours": {"La": "6 Si (2 at 3.09 and 4 at 3.15 Å), 12 Pd (8 at 3.29 and 4 at 3.58 Å) and 2 La at 3.78 Å", "Pd": "3 Si (2 at 2.47 and 1 at 2.58 Å), 6 Pd (1 at 2.78, 4 at 2.84 and 1 at 3.01 Å) and 3 La (2 at 3.29 and 1 at 3.58 Å)", "Si": "6 Pd (4 at 2.47 and 2 at 2.58 Å) and 3 La (1 at 3.09 and 2 at 3.15 Å)"}, "shortest_distances_of_other_pairs_Å": {"Si–Si": 3.78}, "lowest_mixture_of_other_formulas": [{"formula": "La3Pd20Si6", "space_group": "Fm-3m", "share_of_atoms": 0.592, "formation_energy_eV_per_atom": -0.812, "structure_is_from": "the Materials Project"}, {"formula": "LaPd2Si2", "space_group": "I4/mmm", "share_of_atoms": 0.408, "formation_energy_eV_per_atom": -0.958, "structure_is_from": "the Materials Project"}], "energy_above_that_mixture_meV_per_atom": 49}, "notes_on_the_results": {"notes": ["The relaxed crystal is itself among the listed phases, one from Alexandria.", "No lower state came from starting with parallel spins."]}, "run_times": {"relaxation_and_ground_state": ["The learned potential PET-MAD, first guess at the structure, which DFT may not use (14 atoms): 16 s on 4 vCPUs (AMD EPYC).", "r²SCAN single point, 5 runs (14 atoms): from 11 s (160 k-points, light settings) to 23 s (400 k-points) on 4 vCPUs (AMD EPYC), summing to 84 s.", "r²SCAN relaxation (14 atoms, 160 k-points, 5 steps): 9 s on 16 vCPUs (AMD EPYC).", "r²SCAN single point with band energies (14 atoms, 192 k-points, bands at 118 k-points): 13 s on 16 vCPUs (AMD EPYC).", "Together these used 13 vCPU-minutes."]}}